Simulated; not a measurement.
{"material": "amorphous Ga₆₈In₂₅Zn₇ oxide", "nominal_atomic_percent": {"Ga": 27.59, "In": 10.14, "O": 59.43, "Zn": 2.84}, "how_its_cells_were_made": "The learned potential PET-MAD-S 1.6 cooled 6 melts of about 101 atoms (starting temperature 3000 to 3500 K) at 66 to 76 K/ps, with its pressure corrected to DFT's, to 45% of their starting temperature, and then to 300 K in a few ps. VASP, in r²SCAN+rVV10 without spin, then relaxed each glass's atoms and volume at 0 K. Springs kept the hot anions from pairing. So fast a quench leaves more disorder than a real glass has, and the composition may really crystallise or unmix.", "cell": "Number 5 of 6. One cell's values scatter about the glass's.", "atoms_in_the_cell": {"Ga": 28, "In": 10, "O": 60, "Zn": 3}, "structure": {"method": "A learned potential's quench, last relaxed in r²SCAN+rVV10 by our DFT code.", "cubic_cell_side_angstrom": 10.785, "positions_angstrom": {"Ga": [[4.0, 3.96, 7.69], [0.91, 4.97, 8.55], [7.26, 9.18, 2.82], [0.6, 8.18, 6.94], [5.75, 6.22, 2.55], [5.71, 1.55, 6.31], [2.97, 6.53, 0.55], [4.41, 8.97, 9.81], [6.64, 7.95, 5.78], [5.53, 5.32, 10.08], [7.08, 2.52, 0.78], [6.66, 0.45, 8.86], [4.34, 9.59, 6.61], [8.12, 1.56, 3.96], [10.35, 5.15, 5.59], [1.25, 3.5, 3.91], [8.29, 5.37, 10.42], [5.37, 0.99, 3.28], [8.94, 4.75, 2.75], [10.04, 2.15, 1.73], [1.71, 2.72, 10.18], [10.66, 0.47, 4.8], [2.18, 10.57, 8.46], [0.51, 5.27, 1.0], [9.52, 7.63, 4.45], [0.27, 8.23, 10.01], [4.15, 8.84, 2.23], [3.18, 6.77, 8.03]], "In": [[1.64, 8.91, 4.15], [8.6, 3.17, 7.47], [10.08, 0.77, 9.83], [7.88, 8.69, 10.19], [4.33, 1.05, 0.37], [2.85, 1.38, 5.21], [8.29, 6.68, 7.76], [3.17, 6.25, 4.86], [3.87, 3.86, 2.08], [6.7, 4.53, 4.94]], "O": [[4.92, 8.35, 5.42], [2.24, 5.23, 1.71], [8.76, 1.85, 0.39], [3.93, 8.44, 8.11], [4.33, 10.65, 2.13], [8.33, 2.94, 2.67], [8.38, 10.44, 8.99], [1.4, 1.37, 8.85], [0.79, 2.19, 5.31], [6.52, 2.41, 4.75], [3.41, 10.54, 9.82], [6.95, 4.29, 0.31], [9.43, 5.49, 1.09], [7.84, 8.36, 4.37], [9.45, 7.5, 9.43], [5.57, 10.73, 7.38], [6.13, 1.5, 10.3], [8.72, 4.08, 5.57], [7.67, 8.61, 7.16], [4.74, 5.24, 3.84], [4.79, 5.6, 1.11], [10.74, 4.24, 7.18], [9.83, 1.6, 7.93], [3.75, 6.14, 9.67], [1.11, 6.97, 0.26], [3.04, 7.75, 3.19], [8.69, 4.87, 8.7], [1.38, 5.02, 4.89], [5.47, 4.2, 8.67], [9.87, 0.75, 3.0], [8.34, 8.95, 1.42], [3.29, 2.81, 0.31], [2.88, 2.77, 3.55], [0.54, 4.26, 10.22], [10.59, 8.58, 3.32], [4.72, 0.48, 4.9], [6.87, 6.16, 6.22], [1.59, 0.11, 4.05], [6.95, 6.66, 9.92], [9.82, 5.89, 3.91], [3.69, 8.24, 0.55], [0.04, 3.74, 2.51], [0.94, 9.19, 8.51], [5.48, 2.36, 1.99], [7.27, 5.48, 3.15], [2.76, 10.59, 6.72], [2.06, 7.81, 5.84], [5.8, 8.06, 2.5], [1.32, 6.7, 8.18], [6.98, 1.93, 7.61], [10.0, 6.98, 6.25], [2.33, 3.73, 8.46], [0.6, 1.71, 0.53], [7.04, 0.2, 3.14], [3.74, 5.6, 6.76], [10.62, 9.79, 0.11], [8.92, 0.84, 5.44], [4.15, 2.59, 6.47], [6.06, 9.64, 10.01], [10.56, 9.65, 6.0]], "Zn": [[0.73, 2.39, 7.28], [10.05, 9.81, 1.92], [8.88, 10.32, 7.0]]}}, "density": {"method": "The volume that VASP's r²SCAN+rVV10 gave after the learned potential's quench.", "known_error": "It was 4% from the measured density (root mean square) in 45 oxide glasses and dense films.", "g_per_cm3": 5.64}, "thermal_conductivity": {"method": "Calculated by the harmonic theory of Allen and Feldman, in r²SCAN+rVV10 without spin, by our plane-wave PAW DFT code. That relaxed the cell's atoms again at its volume, to 0.003 eV/Å, and found its force constants by perturbation theory, at 500 eV and Γ. They were interpolated to 4×4×4 wavevectors, with the long-ranged forces of the Born charges. A mode's diffusivity sums its couplings to the others by the heat flux, and we gave that sum's delta function a Gaussian's standard deviation of 1 meV, which is four spacings of the lower half of the modes. The modes have Bose–Einstein statistics, and the structure is frozen at every temperature. Anharmonicity, the long free paths of sound waves, any electrons' heat and a film's interfaces are left out.", "known_error": "It usually reads low, and it failed its check on films. For about 55 bulk oxide glasses at room temperature, it gave a median 0.8 of the measured value, and 0.65 to 1.1 for eight in ten. About a quarter of those were measured as diffusivities, which we multiplied by our own heat capacities. For 19 oxide and nitride films the median was 0.8 too, but that range was 0.5 to 1.6, and it predicted the changes between one laboratory's films no better than assuming none. In–Zn and In–Ga–Zn oxides read 0.45 to 0.75, and no oxide of Hf or Zr could be checked. Other temperatures are nearly unchecked, and the cold values can be much lower still, as Si₃N₄'s was at 100 K.", "at_300_k_w_per_m_k": 0.809, "along_x_y_and_z_at_300_k_w_per_m_k": [0.792, 0.841, 0.794], "by_temperature_w_per_m_k": {"100 K": 0.463, "150 K": 0.606, "200 K": 0.699, "250 K": 0.764, "300 K": 0.809, "400 K": 0.865, "500 K": 0.896, "600 K": 0.914}}, "dielectric_response": {"method": "Perturbation theory in r²SCAN+rVV10 by our DFT code, on a shifted 2×2×2 mesh, with the ions' part from the harmonic modes at Γ. One soft mode can dominate that part in a cell.", "known_error": "These weren't themselves checked against measurements. In 356 oxide cells both constants were a median 2% above those of a method in VASP, whose static constant erred by about 25% against measured oxides. That one was 1.6 to 1.8 times too high for five of nine films with much La or Zr, and only 0.4 to 0.6 of the four highest measured constants, those of Nb₂O₅, SrTa₂O₆, LaLuO₃ and a bismuth borate.", "electronic_dielectric_constant": 3.79, "static_dielectric_constant": 12.5, "mean_born_charges_e": {"Ga": 2.94, "In": 3.21, "O": -2.02, "Zn": 2.17}}, "run_times": ["r²SCAN+rVV10 relaxation, perturbation theory with a field and Allen–Feldman sums in our DFT code (101 atoms): 654 s on 16 vCPUs (AMD EPYC)."]}